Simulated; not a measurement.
{"formula": "BeGeAsP", "space_group": "Cc", "property": "shifts of the vibrations at Γ with pressure", "method": {"name": "harmonic modes at Γ, from force constants by perturbation theory in r²SCAN, in cells with 2% less and more volume, with the shape and atoms relaxed", "program": "The DFT code, with our own scripts for the modes and their slopes", "known_error": "In our tests on 14 insulators without moments, half of 62 measured slopes, all under 10 cm⁻¹ per GPa, were met within 0.4, and nine in ten within 1.1."}, "notes": ["A Grüneisen parameter is −d ln ν/d ln V, and a slope is that times the frequency over the bulk modulus, both at zero pressure and 0 K.", "In our tests, two codes' Grüneisen parameters differed by up to 0.15 for lines above 170 cm⁻¹, and mostly by up to 0.4 for those from 90 to 150, and none under 90 was compared. For a line near 90 cm⁻¹ that pressure softens fast, they were −5.9 and −4.4.", "Polar modes are taken at their transverse frequencies.", "The cell's angles change too, so the axes' changes needn't add up to the volume's."], "values": {"highest_mode_slope_cm-1_per_GPa": 11.6, "highest_mode_gruneisen_parameter": 1.65, "least_gruneisen_parameter_of_modes_from_50_cm-1": -0.5, "modes": [{"frequency_cm-1": 120, "symmetry": "A″", "allowed_in": "Raman and infrared", "gruneisen_parameter": -0.5, "slope_cm-1_per_GPa": -0.7, "kinetic_energy_and_motion": "Ge 46%, As 45%"}, {"frequency_cm-1": 121, "symmetry": "A′", "allowed_in": "Raman and infrared", "gruneisen_parameter": -0.5, "slope_cm-1_per_GPa": -0.7, "kinetic_energy_and_motion": "Ge 46%, As 44%"}, {"frequency_cm-1": 164, "symmetry": "A′", "allowed_in": "Raman and infrared", "gruneisen_parameter": 0.2, "slope_cm-1_per_GPa": 0.4, "kinetic_energy_and_motion": "As 51%, Ge 38%"}, {"frequency_cm-1": 167, "symmetry": "A″", "allowed_in": "Raman and infrared", "gruneisen_parameter": 0.3, "slope_cm-1_per_GPa": 0.5, "kinetic_energy_and_motion": "As 54%, Ge 32%"}, {"frequency_cm-1": 173, "symmetry": "A″", "allowed_in": "Raman and infrared", "gruneisen_parameter": 0.2, "slope_cm-1_per_GPa": 0.4, "kinetic_energy_and_motion": "Ge 45%, As 37%"}, {"frequency_cm-1": 208, "symmetry": "A′", "allowed_in": "Raman and infrared", "gruneisen_parameter": 0.11, "slope_cm-1_per_GPa": 0.3, "kinetic_energy_and_motion": "P 63%, Be 17%"}, {"frequency_cm-1": 241, "symmetry": "A′", "allowed_in": "Raman and infrared", "gruneisen_parameter": 1.06, "slope_cm-1_per_GPa": 3.0, "kinetic_energy_and_motion": "As 54%, Ge 30%, P 16%"}, {"frequency_cm-1": 247, "symmetry": "A″", "allowed_in": "Raman and infrared", "gruneisen_parameter": 1.13, "slope_cm-1_per_GPa": 3.3, "kinetic_energy_and_motion": "As 60%, Ge 22%, P 17%"}, {"frequency_cm-1": 274, "symmetry": "A″", "allowed_in": "Raman and infrared", "gruneisen_parameter": 1.07, "slope_cm-1_per_GPa": 3.5, "kinetic_energy_and_motion": "Ge 59%, As 39%"}, {"frequency_cm-1": 280, "symmetry": "A′", "allowed_in": "Raman and infrared", "gruneisen_parameter": 1.16, "slope_cm-1_per_GPa": 3.9, "kinetic_energy_and_motion": "As 51%, Ge 48%"}, {"frequency_cm-1": 297, "symmetry": "A″", "allowed_in": "Raman and infrared", "gruneisen_parameter": 0.96, "slope_cm-1_per_GPa": 3.4, "kinetic_energy_and_motion": "P 63%, As 18%"}, {"frequency_cm-1": 333, "symmetry": "A′", "allowed_in": "Raman and infrared", "gruneisen_parameter": 1.03, "slope_cm-1_per_GPa": 4.1, "kinetic_energy_and_motion": "P 65%, Ge 27%"}, {"frequency_cm-1": 351, "symmetry": "A″", "allowed_in": "Raman and infrared", "gruneisen_parameter": 1.04, "slope_cm-1_per_GPa": 4.3, "kinetic_energy_and_motion": "P 61%, Ge 30%"}, {"frequency_cm-1": 369, "symmetry": "A″", "allowed_in": "Raman and infrared", "gruneisen_parameter": 1.18, "slope_cm-1_per_GPa": 5.2, "kinetic_energy_and_motion": "P 85%"}, {"frequency_cm-1": 380, "symmetry": "A′", "allowed_in": "Raman and infrared", "gruneisen_parameter": 1.25, "slope_cm-1_per_GPa": 5.7, "kinetic_energy_and_motion": "P 74%, Ge 22%"}, {"frequency_cm-1": 500, "symmetry": "A′", "allowed_in": "Raman and infrared", "gruneisen_parameter": 1.71, "slope_cm-1_per_GPa": 10.2, "kinetic_energy_and_motion": "Be 92%; stretches Be–As"}, {"frequency_cm-1": 501, "symmetry": "A″", "allowed_in": "Raman and infrared", "gruneisen_parameter": 1.66, "slope_cm-1_per_GPa": 10.0, "kinetic_energy_and_motion": "Be 92%; stretches Be–As"}, {"frequency_cm-1": 535, "symmetry": "A′", "allowed_in": "Raman and infrared", "gruneisen_parameter": 1.43, "slope_cm-1_per_GPa": 9.2, "kinetic_energy_and_motion": "Be 87%; stretches Be–As"}, {"frequency_cm-1": 543, "symmetry": "A″", "allowed_in": "Raman and infrared", "gruneisen_parameter": 1.57, "slope_cm-1_per_GPa": 10.2, "kinetic_energy_and_motion": "Be 86%; stretches Be–As and Be–P"}, {"frequency_cm-1": 577, "symmetry": "A″", "allowed_in": "Raman and infrared", "gruneisen_parameter": 1.55, "slope_cm-1_per_GPa": 10.7, "kinetic_energy_and_motion": "Be 89%; stretches Be–P"}, {"frequency_cm-1": 589, "symmetry": "A′", "allowed_in": "Raman and infrared", "gruneisen_parameter": 1.65, "slope_cm-1_per_GPa": 11.6, "kinetic_energy_and_motion": "Be 78%, P 21%; stretches Be–P"}], "bulk_modulus_GPa": 84, "percent_change_of_axes_for_1_percent_of_volume": {"a": 0.34, "b": 0.34, "c": 0.32}}, "structure": {"cell": {"a": 7.485, "b": 7.485, "c": 6.491, "beta": 125.17}, "sites": [["Be", "4a", 0, 0.1336, 0], ["Ge", "4a", 0.0134, 0.3802, 0.5], ["As", "4a", 0.1179, 0.1106, 0.7502], ["P", "4a", 0.1448, 0.3625, 0.2499]], "relaxed_in": "r²SCAN", "starting_structure": "a calculated one from the Open Quantum Materials Database"}, "ground_state": {"method": "r²SCAN", "program": "dft", "energy_above_hull_meV_per_atom": 3, "magnetic_order": "none"}, "notes_on_the_results": {"notes": ["A separate calculation of its harmonic spectrum, by frozen waves, found no imaginary mode at its own wavevectors.", "The remaining notes are on the crystal's structure and ground state.", "At its size, the gap in r²SCAN is typically 20 to 40% too narrow, by our tests, and can be under half the real one."]}, "run_times": {"this_property": ["r²SCAN relaxation in a fixed cell, 7 runs (8 atoms, 245 k-points): from 8 s (1 step) to 13 s (4 steps) on 16 vCPUs (AMD EPYC), summing to 78 s.", "r²SCAN DFPT Γ-point phonons with their ground state, 3 runs (8 atoms, 147 k-points): 14 to 31 s each on 16 vCPUs, summing to 75 s.", "Together these used 41 vCPU-minutes."]}}